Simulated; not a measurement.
{"formula": "RbCdCl3", "space_group": "Pnma", "property": "infrared spectrum", "method": {"name": "r²SCAN+rVV10, from the harmonic vibrations at Γ and the Born charges, with the response to a field in r²SCAN", "program": "dft", "known_error": "In our tests of r²SCAN on 200 measured infrared and Raman lines of 41 crystals, half of the frequencies were within 1.6% and nine in ten within 7%, soft ones worst, but no intensity was compared with a measurement."}, "notes": ["By symmetry, the optical modes are 10Ag + 5B1g + 10B2g + 5B3g, seen in Raman spectra alone; 9B1u + 4B2u + 9B3u, seen in infrared spectra alone; and 5Au, seen in neither.", "Only a few kinds of bond are examined in naming a mode's motion, so it may also stretch others.", "The lines are at their harmonic, transverse frequencies. Stability away from Γ wasn't calculated. Intensities are areas, averaged over directions and for a mole of the formula as it's written. A relative one has the largest as 100, and is null where symmetry forbids the line. Brackets give the direction of the field that is absorbed. Only the main shares of the kinetic energy are given.", "The remaining notes are on the crystal's structure and ground state.", "The gap of a halide in r²SCAN+rVV10 is typically 25 to 35% too narrow, by our tests."], "caution": "Some of these results are doubtful; see the notes after them.", "values": {"infrared_active_lines": 22, "strongest_line_cm-1": 163, "its_intensity_km_per_mol": 114, "total_intensity_km_per_mol": 555, "highest_polar_longitudinal_frequency_cm-1": 258, "lines": [{"frequency_cm-1": 32, "symmetry": "B1u (∥ c)", "relative_intensity": 0, "raman_active": false, "kinetic_energy": "Cd 56%, Cl 36%"}, {"frequency_cm-1": 33, "symmetry": "Au", "relative_intensity": null, "raman_active": false, "kinetic_energy": "Cd 67%, Cl 30%"}, {"frequency_cm-1": 41, "symmetry": "Ag", "relative_intensity": null, "raman_active": true, "kinetic_energy": "Rb 51%, Cl 25%, Cd 23%"}, {"frequency_cm-1": 46, "symmetry": "B1g", "relative_intensity": null, "raman_active": true, "kinetic_energy": "Rb 76%, Cl 22%"}, {"frequency_cm-1": 47, "symmetry": "Ag", "relative_intensity": null, "raman_active": true, "kinetic_energy": "Rb 50%, Cd 34%, Cl 16%"}, {"frequency_cm-1": 52, "symmetry": "B3u (∥ a)", "relative_intensity": 1, "raman_active": false, "kinetic_energy": "Cd 55%, Cl 35%"}, {"frequency_cm-1": 53, "symmetry": "B2g", "relative_intensity": null, "raman_active": true, "kinetic_energy": "Cd 58%, Cl 24%, Rb 18%"}, {"frequency_cm-1": 55, "symmetry": "B2u (∥ b)", "relative_intensity": 1, "raman_active": false, "kinetic_energy": "Rb 47%, Cd 34%, Cl 18%"}, {"frequency_cm-1": 57, "symmetry": "B3g", "relative_intensity": null, "raman_active": true, "kinetic_energy": "Cd 75%"}, {"frequency_cm-1": 59, "symmetry": "B1g", "relative_intensity": null, "raman_active": true, "kinetic_energy": "Cd 83%, Cl 16%"}, {"frequency_cm-1": 62, "symmetry": "B3u (∥ a)", "relative_intensity": 4, "raman_active": false, "kinetic_energy": "Rb 43%, Cl 31%, Cd 26%"}, {"frequency_cm-1": 69, "symmetry": "B3u (∥ a)", "relative_intensity": 4, "raman_active": false, "kinetic_energy": "Rb 84%"}, {"frequency_cm-1": 72, "symmetry": "Au", "relative_intensity": null, "raman_active": false, "kinetic_energy": "Rb 95%"}, {"frequency_cm-1": 73, "symmetry": "B3g", "relative_intensity": null, "raman_active": true, "kinetic_energy": "Rb 87%"}, {"frequency_cm-1": 73, "symmetry": "B1u (∥ c)", "relative_intensity": 4, "raman_active": false, "kinetic_energy": "Rb 50%, Cl 32%, Cd 17%"}, {"frequency_cm-1": 76, "symmetry": "B2g", "relative_intensity": null, "raman_active": true, "kinetic_energy": "Cd 44%, Rb 42%"}, {"frequency_cm-1": 79, "symmetry": "B2g", "relative_intensity": null, "raman_active": true, "kinetic_energy": "Rb 77%"}, {"frequency_cm-1": 85, "symmetry": "Ag", "relative_intensity": null, "raman_active": true, "kinetic_energy": "Cd 50%, Cl 26%, Rb 24%"}, {"frequency_cm-1": 92, "symmetry": "B1u (∥ c)", "relative_intensity": 4, "raman_active": false, "kinetic_energy": "Rb 89%"}, {"frequency_cm-1": 96, "symmetry": "Ag", "relative_intensity": null, "raman_active": true, "kinetic_energy": "Rb 52%, Cd 33%, Cl 15%"}, {"frequency_cm-1": 103, "symmetry": "B2g", "relative_intensity": null, "raman_active": true, "kinetic_energy": "Rb 47%, Cd 33%, Cl 20%"}, {"frequency_cm-1": 110, "symmetry": "Ag", "relative_intensity": null, "raman_active": true, "kinetic_energy": "Cl 86%"}, {"frequency_cm-1": 112, "symmetry": "B2g", "relative_intensity": null, "raman_active": true, "kinetic_energy": "Cl 89%"}, {"frequency_cm-1": 112, "symmetry": "Au", "relative_intensity": null, "raman_active": false, "kinetic_energy": "Cl 94%"}, {"frequency_cm-1": 114, "symmetry": "B3g", "relative_intensity": null, "raman_active": true, "kinetic_energy": "Cl 99%"}, {"frequency_cm-1": 115, "symmetry": "B2u (∥ b)", "relative_intensity": 74, "raman_active": false, "kinetic_energy": "Cl 82%", "motion": "stretches Cd–Cl"}, {"frequency_cm-1": 120, "symmetry": "B1u (∥ c)", "relative_intensity": 24, "raman_active": false, "kinetic_energy": "Cl 69%, Rb 18%"}, {"frequency_cm-1": 121, "symmetry": "Au", "relative_intensity": null, "raman_active": false, "kinetic_energy": "Cl 94%", "motion": "stretches Cd–Cl"}, {"frequency_cm-1": 123, "symmetry": "B3u (∥ a)", "relative_intensity": 5, "raman_active": false, "kinetic_energy": "Cl 69%, Rb 16%, Cd 15%"}, {"frequency_cm-1": 124, "symmetry": "B1g", "relative_intensity": null, "raman_active": true, "kinetic_energy": "Cl 76%, Rb 22%"}, {"frequency_cm-1": 129, "symmetry": "B3g", "relative_intensity": null, "raman_active": true, "kinetic_energy": "Cl 99%", "motion": "stretches Cd–Cl"}, {"frequency_cm-1": 130, "symmetry": "B1g", "relative_intensity": null, "raman_active": true, "kinetic_energy": "Cl 100%", "motion": "stretches Cd–Cl"}, {"frequency_cm-1": 131, "symmetry": "B2u (∥ b)", "relative_intensity": 13, "raman_active": false, "kinetic_energy": "Cl 83%, Rb 16%"}, {"frequency_cm-1": 141, "symmetry": "B1u (∥ c)", "relative_intensity": 2, "raman_active": false, "kinetic_energy": "Cl 82%"}, {"frequency_cm-1": 143, "symmetry": "B3u (∥ a)", "relative_intensity": 91, "raman_active": false, "kinetic_energy": "Cl 74%, Rb 15%"}, {"frequency_cm-1": 150, "symmetry": "Ag", "relative_intensity": null, "raman_active": true, "kinetic_energy": "Cl 83%, Rb 15%"}, {"frequency_cm-1": 152, "symmetry": "B2g", "relative_intensity": null, "raman_active": true, "kinetic_energy": "Cl 91%"}, {"frequency_cm-1": 163, "symmetry": "B2u (∥ b)", "relative_intensity": 100, "raman_active": false, "kinetic_energy": "Cl 81%, Cd 19%", "motion": "stretches Cd–Cl"}, {"frequency_cm-1": 163, "symmetry": "Au", "relative_intensity": null, "raman_active": false, "kinetic_energy": "Cl 81%, Cd 18%", "motion": "stretches Cd–Cl"}, {"frequency_cm-1": 163, "symmetry": "B3u (∥ a)", "relative_intensity": 0, "raman_active": false, "kinetic_energy": "Cl 98%", "motion": "stretches Cd–Cl"}, {"frequency_cm-1": 166, "symmetry": "Ag", "relative_intensity": null, "raman_active": true, "kinetic_energy": "Cl 91%", "motion": "stretches Cd–Cl"}, {"frequency_cm-1": 174, "symmetry": "B1u (∥ c)", "relative_intensity": 0, "raman_active": false, "kinetic_energy": "Cl 97%", "motion": "stretches Cd–Cl"}, {"frequency_cm-1": 175, "symmetry": "B2g", "relative_intensity": null, "raman_active": true, "kinetic_energy": "Cl 92%", "motion": "stretches Cd–Cl"}, {"frequency_cm-1": 180, "symmetry": "B1u (∥ c)", "relative_intensity": 42, "raman_active": false, "kinetic_energy": "Cl 65%, Cd 34%", "motion": "stretches Cd–Cl"}, {"frequency_cm-1": 181, "symmetry": "B3u (∥ a)", "relative_intensity": 39, "raman_active": false, "kinetic_energy": "Cl 79%, Cd 19%", "motion": "stretches Cd–Cl"}, {"frequency_cm-1": 185, "symmetry": "B3g", "relative_intensity": null, "raman_active": true, "kinetic_energy": "Cl 86%", "motion": "stretches Cd–Cl"}, {"frequency_cm-1": 186, "symmetry": "B1g", "relative_intensity": null, "raman_active": true, "kinetic_energy": "Cl 86%", "motion": "stretches Cd–Cl"}, {"frequency_cm-1": 195, "symmetry": "Ag", "relative_intensity": null, "raman_active": true, "kinetic_energy": "Cl 81%, Cd 19%", "motion": "stretches Cd–Cl"}, {"frequency_cm-1": 199, "symmetry": "B2g", "relative_intensity": null, "raman_active": true, "kinetic_energy": "Cl 82%, Cd 16%", "motion": "stretches Cd–Cl"}, {"frequency_cm-1": 215, "symmetry": "B1u (∥ c)", "relative_intensity": 50, "raman_active": false, "kinetic_energy": "Cl 83%, Cd 16%", "motion": "stretches Cd–Cl"}, {"frequency_cm-1": 219, "symmetry": "Ag", "relative_intensity": null, "raman_active": true, "kinetic_energy": "Cl 94%", "motion": "stretches Cd–Cl"}, {"frequency_cm-1": 221, "symmetry": "B2g", "relative_intensity": null, "raman_active": true, "kinetic_energy": "Cl 96%", "motion": "stretches Cd–Cl"}, {"frequency_cm-1": 227, "symmetry": "B3u (∥ a)", "relative_intensity": 0, "raman_active": false, "kinetic_energy": "Cl 92%", "motion": "stretches Cd–Cl"}, {"frequency_cm-1": 239, "symmetry": "B1u (∥ c)", "relative_intensity": 23, "raman_active": false, "kinetic_energy": "Cl 91%", "motion": "stretches Cd–Cl"}, {"frequency_cm-1": 247, "symmetry": "Ag", "relative_intensity": null, "raman_active": true, "kinetic_energy": "Cl 83%, Cd 17%", "motion": "stretches Cd–Cl"}, {"frequency_cm-1": 250, "symmetry": "B3u (∥ a)", "relative_intensity": 6, "raman_active": false, "kinetic_energy": "Cl 73%, Cd 27%", "motion": "stretches Cd–Cl"}, {"frequency_cm-1": 258, "symmetry": "B2g", "relative_intensity": null, "raman_active": true, "kinetic_energy": "Cl 79%, Cd 20%", "motion": "stretches Cd–Cl"}]}, "structure": {"cell": {"a": 8.882, "b": 4.017, "c": 14.893}, "sites": [["Rb", "4c", 0.0745, 0.25, 0.1736], ["Cd", "4c", 0.334, 0.25, 0.9434], ["Cl", "4c", 0.2125, 0.25, 0.7909], ["Cl", "4c", 0.331, 0.25, 0.5043], ["Cl", "4c", 0.4737, 0.25, 0.1012]], "relaxed_in": "r²SCAN+rVV10", "starting_structure": "a measured one from the Crystallography Open Database"}, "ground_state": {"method": "r²SCAN+rVV10", "program": "dft", "energy_above_hull_meV_per_atom": 0, "magnetic_order": "none"}, "notes_on_the_results": {"notes": ["The second strongest line, at 143 cm⁻¹, is 91% as strong as the strongest, so a small error could make them change places.", "The Born charges, as means over directions and each element's atoms, are 1.26 for Rb, 2.29 for Cd and −1.18 for Cl. A line's dipole needn't follow from the mean Born charges, since their principal values run from 1.87 to 2.69 for Cd and from −1.56 to −0.82 for Cl.", "The remaining notes are on the crystal's structure and ground state.", "Learned potentials relaxed some other structures of this formula and put them higher, and DFT didn't calculate them, so one may still be lower."]}, "run_times": {"this_property": ["r²SCAN+rVV10 finite-difference Γ-point phonons with their ground state (20 atoms, 20 k-points): 56 s on 16 vCPUs (AMD EPYC).", "r²SCAN DFPT permittivity and Born charges with their ground state (20 atoms, 20 k-points, further k-points of its own for the field's response): 18 s on 16 vCPUs (AMD EPYC).", "Together these used 20 vCPU-minutes."]}}